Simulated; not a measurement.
{"formula": "Hf2ON2", "space_group": "P1", "property": "point defect", "of": {"defect": "Fe on Hf's site", "site": ["Hf", "1a", 0.036, 0.2511, 0.7815]}, "method": {"name": "HSE06 supercell at one k-point, with the atoms held where r²SCAN left them after a search in PBEsol, and corrected for its size", "program": "VASP 6.6.1, with our DFT code for the band gap and the permittivities, and pydefect 0.10.1 for the correction", "known_error": "Twelve levels of V to Ni in five semiconductors, none an oxide or halide, lay 0.2 eV too near the valence band on average and up to 0.75."}, "notes": ["Charges from +2 to −4 were calculated, in a supercell of 80 atoms whose images lie 10.0 Å apart. There, at one mean-value k-point, away from Γ, VASP relaxed 39 defect structures with PBEsol, and then, with r²SCAN, the best at each charge that the defect held. A relaxation stops, often at its first step in the second functional, once it is predicted to gain under 4 meV more in the first or 8 meV in the second, and that gain is counted. One that runs out of steps may have up to 50 meV left. The size correction (after Kumagai and Oba) uses a static permittivity of 24 to 26 by axis. Of three sites it is on the one that is lowest at a charge of −2, by 0.65 and 0.97 eV in PBEsol. Its other charges were started only there, and on another site its levels may differ. Of the 16 sites that Hf has, only three were calculated.", "VASP then ran HSE06 on six of the defect's structures and on the perfect cell, with the atoms held. Those are the states that were stable in r²SCAN or might become so, with any other spin that lay lowest in PBEsol but that neither of the two could hold, and the hybrid hasn't tested any other charge. The valence-band top is the perfect cell's highest level, moved by r²SCAN's step from its k-point to the true top, and the gap of 3.2 eV is HSE06's by our DFT code. These values leave out spin–orbit coupling, which hardly changes the ground state's gap.", "Where Fe has a partly filled d or f shell, its levels are less sure, since its structures and spins come from semilocal functionals, and a hybrid too can misplace such a shell.", "Only the nearest neighbours are listed, so longer bonds may be left out.", "The remaining notes are on the crystal's structure and ground state.", "The gap in r²SCAN is typically 20 to 30% too narrow, by our tests."], "caution": "Some of these results are doubtful; see the notes after them.", "values": {"host_band_gap_eV": 3.16, "stable_charges": [0, -1, -2], "transition_levels": [{"charges": "0/-1", "above_valence_band_eV": 0.62, "below_conduction_band_eV": 2.54}, {"charges": "-1/-2", "above_valence_band_eV": 1.77, "below_conduction_band_eV": 1.39}]}, "structure": {"cell": {"a": 8.684, "b": 8.703, "c": 8.708, "alpha": 109.33, "beta": 109.51, "gamma": 109.39}, "sites": [["Hf", "1a", 0, 0, 0], ["Hf", "1a", 0.0101, 0.5, 0.5016], ["Hf", "1a", 0.036, 0.2511, 0.7815], ["Hf", "1a", 0.2265, 0.4716, 0.2614], ["Hf", "1a", 0.2621, 0.2144, 0.4668], ["Hf", "1a", 0.2725, 0.7152, 0.9689], ["Hf", "1a", 0.3003, 0.0375, 0.7523], ["Hf", "1a", 0.4831, 0.7432, 0.7117], ["Hf", "1a", 0.5101, 0.001, 0.4894], ["Hf", "1a", 0.5303, 0.5073, 0.0077], ["Hf", "1a", 0.5488, 0.2533, 0.2856], ["Hf", "1a", 0.7275, 0.9585, 0.2493], ["Hf", "1a", 0.7551, 0.7825, 0.5299], ["Hf", "1a", 0.7696, 0.2968, 0.0369], ["Hf", "1a", 0.7929, 0.5306, 0.7409], ["Hf", "1a", 0.9803, 0.7546, 0.2206], ["O", "1a", 0.0552, 0.9895, 0.766], ["O", "1a", 0.0639, 0.7807, 0.0134], ["O", "1a", 0.2375, 0.7772, 0.7392], ["O", "1a", 0.2675, 0.2704, 0.7287], ["O", "1a", 0.2849, 0.238, 0.2262], ["O", "1a", 0.2885, 0.5127, 0.0482], ["O", "1a", 0.5558, 0.0291, 0.7769], ["O", "1a", 0.7884, 0.2304, 0.2672], ["N", "1a", 0.0089, 0.4627, 0.7349], ["N", "1a", 0.024, 0.5448, 0.2754], ["N", "1a", 0.2409, 0.9575, 0.475], ["N", "1a", 0.2532, 0.4657, 0.5156], ["N", "1a", 0.4645, 0.9669, 0.2257], ["N", "1a", 0.4765, 0.727, 0.45], ["N", "1a", 0.5003, 0.2602, 0.0321], ["N", "1a", 0.5177, 0.7343, 0.9622], ["N", "1a", 0.5436, 0.2743, 0.5446], ["N", "1a", 0.7433, 0.4907, 0.9544], ["N", "1a", 0.7447, 0.7663, 0.7746], ["N", "1a", 0.7518, 0.7271, 0.2706], ["N", "1a", 0.7752, 0.5336, 0.4843], ["N", "1a", 0.7886, 0.047, 0.5361], ["N", "1a", 0.9653, 0.2254, 0.984], ["N", "1a", 0.9786, 0.0157, 0.2351]], "relaxed_in": "r²SCAN", "starting_structure": "a calculated one from the Materials Project"}, "ground_state": {"method": "r²SCAN", "program": "our DFT code", "energy_above_hull_meV_per_atom": 6, "magnetic_order": "none"}, "notes_on_the_results": {"notes": ["As the Fermi level rises through the gap, the defect's charge goes from 0 to −1, then −2. (0/−1) lies 0.62 eV above the valence-band top and 2.54 eV below the conduction-band bottom. (−1/−2) lies 1.77 eV above the valence-band top and 1.39 eV below the conduction-band bottom. No positive state was found to be stable in the gap (though the crossing (+1/0) lies only 0.03 eV inside the valence band).", "Counting from the valence-band top, the study from r²SCAN's energies, in the same gap, has (+1/0) at 0.47 eV; (0/−1) at 1.10 eV; (−1/−2) at 1.87 eV.", "At a charge of −2, with four unpaired electrons and 92% of the atoms' spin on one Fe, it has 3 N at 1.89 to 1.98 Å, where Hf had 3 N at 2.05 to 2.10 Å and 3 O at 2.17 to 2.30 Å (of which 3 O are now 2.71 to 3.17 Å away), and lies 0.7 Å off the site. At a charge of −1, with five unpaired electrons and 85% of the atoms' spin on one Fe, it has 3 N at 1.90 to 1.99 Å, where Hf had 3 N at 2.05 to 2.10 Å and 3 O at 2.17 to 2.30 Å (of which 3 O are now 2.51 to 2.67 Å away), and lies 0.3 Å off the site. At a charge of 0, with four unpaired electrons and 90% of the atoms' spin on one Fe, it has 3 N at 1.82 to 1.93 Å and 1 O at 2.28 Å, where Hf had 3 N at 2.05 to 2.10 Å and 3 O at 2.17 to 2.30 Å (of which 2 O are now 2.77 Å away), and lies 0.4 Å off the site.", "In HSE06 some of the charge is in a band at a charge of +2, so that state is left out.", "At a charge of −3, HSE06 leaves a force of 0.8 eV/Å, net of any in the perfect cell, on an atom of a localised state that misses being stable by 0.35 eV, so that state might gain up to some tenths of an eV by relaxing.", "These further numbers aren't settled. A state at a charge of +2 isn't counted, since some of the charge is in a band. If it is counted, then by HSE06's own states, at +2, +1, 0, −1, −2 and −3, (+2/0) lies 0.03 eV above the valence-band top. The energy of so spread a hole depends on the cell. At its one k-point, the perfect crystal's highest filled level lies 0.08 eV below the valence-band top, and the hole gains up to 0.13 eV by exchange with itself.", "HSE06 often makes so wide a gap too narrow, by a few tenths of an eV or, in the widest, by over 2 eV, so levels may lie further from one edge or both than is given, and one just inside the true gap may be missed.", "The remaining notes are on the crystal's structure and ground state.", "The crystal lies 6 meV per atom above another structure of this formula, one from the Materials Project in space group P1 too but with its atoms arranged differently."]}, "run_times": {"this_property": ["Our DFT code, r²SCAN single point (40 atoms, 3×3×3 k-mesh): 17 s on 16 vCPUs (AMD EPYC).", "Our DFT code, HSE06 single point with band energies (40 atoms, 3×3×3 k-mesh, bands at 3 k-points): 11 min on 32 vCPUs (Intel Xeon).", "Our DFT code, r²SCAN single point with band energies (40 atoms, 48 k-points, bands at 4 k-points): 1.7 min on 16 vCPUs (Intel Xeon).", "Our DFT code, r²SCAN DFPT Γ-point phonons, permittivity and Born charges with their ground state (40 atoms, 3×3×3 k-mesh, further k-points of its own for the field's response): 9.5 min on 16 vCPUs (AMD EPYC).", "pydefect, finite-size charge corrections, 47 runs: 1 to 4 s each on 4 vCPUs, summing to 1.8 min.", "Its runs, timed or not, include those on the perfect crystal, and the semilocal search for the defect's structures."]}}